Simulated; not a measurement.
{"formula": "Nb6NiCu", "space_group": "I4/mmm", "property": "relaxed structure and formation energy", "method": {"name": "r²SCAN", "program": "dft", "known_error": "On magnetic metals in our tests, it missed measured formation enthalpies by 0.08 eV per atom and volumes by 2% on average. Its competing phases and elements may have used any of our builds. Put on one zero, their energies agreed within 0.13 meV per atom in nine of ten, but about one magnetic run in fifty ended in another state."}, "notes": ["A learned potential took the relaxation's first steps, and DFT finished it. No distortion of lower symmetry was looked for, except any that an order of spins or orbitals brings, so the crystal may be unstable against one.", "The hull is built from a list of measured and predicted phases of these elements, in the same method. Most of those were relaxed by a learned potential and then loosely by DFT, which in a few left the potential's cell as it was.", "In our tests the cohesive energies of 22 transition metals missed by 0.4 eV per atom on average, and a compound carries its elements' errors in proportion.", "The states at the Fermi level are averaged over about 0.1 eV.", "A label such as Nb1 counts that element's sites, in the structure's order.", "The formation energy is relative to bcc Nb, ferromagnetic fcc Ni and fcc Cu.", "Our list of phases has no other structure of this formula, so none was compared."], "caution": "Some of these results are doubtful; see the notes after them.", "values": {"formation_energy_eV_per_atom": 0.027, "energy_above_hull_meV_per_atom": 95, "cohesive_energy_eV_per_atom": 5.86, "band_gap_eV": 0.0, "states_at_fermi_level_per_eV_per_atom": 0.99, "unenhanced_sommerfeld_coefficient_mJ_per_K2_per_mol_of_atoms": 2.34, "density_g_per_cm3": 8.64, "volume_Å3_per_atom": 16.33, "magnetic_order": "antiferromagnetic", "kind_of_order_is_decided_in_this_method": false, "net_moment_μB_per_formula_unit": 0.0, "dimensions_of_bonding": 3, "is_polar": false, "nearest_neighbours_Å": {"Nb–Cu": 2.74, "Nb–Ni": 2.74, "Nb–Nb": 2.8}, "neighbours": {"Nb1": "12 Nb (4 at 2.80, 4 at 2.81 and 4 at 3.30 Å), 1 Cu at 2.99 Å and 1 Ni at 3.01 Å", "Nb2": "2 Ni at 2.74 Å, 2 Cu at 2.74 Å and 10 Nb at 2.80 to 3.30 Å", "Ni": "10 Nb (8 at 2.74 and 2 at 3.01 Å)", "Cu": "10 Nb (8 at 2.74 and 2 at 2.99 Å)"}, "shortest_distances_of_other_pairs_Å": {"Ni–Cu": 3.3}, "lowest_mixture_of_other_formulas": [{"formula": "Nb", "share_of_atoms": 0.438}, {"formula": "Nb2Ni", "space_group": "I4/mcm", "share_of_atoms": 0.375, "formation_energy_eV_per_atom": -0.169, "structure_is_by_analogy": true}, {"formula": "NbCu2", "space_group": "P6/mmm", "share_of_atoms": 0.188, "formation_energy_eV_per_atom": -0.02, "structure_is_by_analogy": true}], "energy_above_that_mixture_meV_per_atom": 95}, "structure": {"cell": {"a": 4.665, "c": 12.006}, "sites": [["Nb", "4e", 0, 0, 0.251], ["Nb", "8g", 0, 0.5, 0.1204], ["Ni", "2a", 0, 0, 0], ["Cu", "2b", 0, 0, 0.5]], "relaxed_in": "r²SCAN", "before_relaxation": {"source": "a calculated one from the Alexandria database", "space_group": "I4/mmm", "cell": {"a": 4.698, "c": 12.119}, "sites": [["Nb", "4e", 0, 0, 0.2511], ["Nb", "8g", 0, 0.5, 0.1208], ["Ni", "2a", 0, 0, 0], ["Cu", "2b", 0, 0, 0.5]]}}, "notes_on_the_results": {"notes": ["The magnetic order is undecided, since the lowest states are too close to rank with confidence. Only some starts reach its moments, and DFT often gives such a metal moments that the real one lacks, so this one's may not be real."]}, "run_times": {"relaxation_and_ground_state": ["The learned potential PET-OMat, first guess at the structure, which DFT may not use (8 atoms): 10 s on 4 vCPUs (AMD EPYC).", "r²SCAN single point, 15 runs: from 6 s (8 atoms, 75 k-points, spin-polarised) to 30 s (16 atoms, 128 k-points, spin-polarised, light settings) on 4 vCPUs (AMD EPYC), summing to 4.0 min.", "r²SCAN single point, 3 runs (16 atoms, spin-polarised): from 14 s (128 k-points, light settings) to 27 s (392 k-points) on 16 vCPUs (AMD EPYC), summing to 61 s.", "r²SCAN relaxation, 2 runs (8 atoms, 288 k-points, spin-polarised, 5 steps): 15 s each on 16 vCPUs (AMD EPYC).", "r²SCAN single point with band energies (16 atoms, 392 k-points, bands at 101 k-points, spin-polarised): 33 s on 16 vCPUs (AMD EPYC).", "Together these used 50 vCPU-minutes."]}}